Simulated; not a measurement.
{"film": "amorphous In–Ga–Zn oxide (In:Ga:Zn = 2:2:1)", "defect": "none", "method": "Plane-wave PAW DFT in VASP 6.6.1, with the potentials In_d, Ga_d_GW, Zn, O and H, at 450 eV, in a periodic amorphous cell of about 72 metal atoms, made self-consistent at the one k-point (¼, ¼, ¼). Each run begins with a rough one in PBEsol, which in a charged cell gives a BRMIX warning, as it starts from neutral atoms. Every run is a single point at a structure that r²SCAN relaxed in our DFT code, in a cell that a learned potential had quenched. The O K edge is the absorption of X-rays by one O's 1s electron, in the dipole approximation, as the mean of three polarisations. The cell is made self-consistent, without spin, with a whole 1s electron or half of one taken from that O and from the cell, in the meta-GGA r²SCAN or LAK. With that density held, the empty levels are found at four special k-points. A line's energy is its level, plus the cost in total energy of the whole hole in the same functional, plus one constant for each method, which puts crystalline ZnO's highest peak at 537.6 eV, the median of seven published spectra, which span 1.1 eV. Lines are Gaussians, 1 eV wide at half height, and there are no vibrations or excitations of a second electron. Everything is for 528 to 548 eV. The edge is where the cross-section first reaches 0.25 Mb, the mean energy is weighted by it, and a peak is a maximum that stands out by 3% of the highest. An initial-state shift is the depth of r²SCAN's 1s level with no hole, less the mean in the perfect cell. The O were drawn at random. In, Ga and Zn count as bonded to O within 2.65, 2.35 and 2.5 Å, and to H within 2.45, 2.2 and 2.25, and H to O within 1.3.", "film's_making": "The film is modelled by 8 cubic, periodic and stoichiometric cells of 168 atoms, with no surface and no hydrogen of their own. A learned potential cooled each from a melt, at 10 K/ps from 1,900 to 700 K, at no pressure. r²SCAN relaxed the cells to zero pressure, though a cube keeps a shear stress of about 1 GPa, and aged them: it put a vacancy (neutral, and +2) or a proton at each O, or a hydride beside each metal atom, relaxed, undid that and relaxed again, and kept any form that was over 0.04 eV lower with no O–O or metal–metal bond. A wider search can still find lower ones. A sputtered or ALD film isn't made so, and its structure may differ.", "known_errors": "At three sites in r²SCAN with a whole hole, a 3×3×3 mesh in place of the four k-points changed the cross-section by 1% on average, and moved the edge and peaks by at most 0.1 eV, though a faint peak can come or go. No larger cell was tried, and no second code has repeated a spectrum.", "lab_check": "Six measured peaks of crystalline β-Ga₂O₃, In₂O₃ and Mg(OH)₂ were compared with our nearest ones. On the scale that we had fixed beforehand, from the highest peaks of ZnO and MgO, r²SCAN's with a whole hole were 1.0 eV off on average, or 30% of the peaks' spacing, which misses our bar of 15%. That matched different peaks of MgO, so after seeing the spectra we set the scale here on ZnO alone. On it the miss is 0.5 eV (15%) with a whole hole in either functional, which is no fresh test. Half a hole does as well on the oxides, but gives no separate first peak in the hydroxide. The heights weren't checked, and we found no measured spectrum of a film like these or of a defect.", "series": "O K edges: perfect cells of amorphous In–Ga–Zn oxide (In:Ga:Zn = 2:2:1)", "cell": {"name": "cell 2", "atoms": "In28 Ga28 Zn14 O98", "side_Å": 12.9, "film's_density_g/cm³": 5.88}, "atoms": [{"O": "atom 141", "neighbours_(and_how_many_O_each_metal_has)": "Ga at 1.84 Å (4 O), Zn at 1.94 Å (4 O), Ga at 1.97 Å (5 O)", "initial-state_shift_in_r²SCAN_eV": -0.3, "cross-section_in_Mb_at_every_0.5_eV_from_528_eV": {"r²SCAN, whole hole": "0.00 0.00 0.00 0.00 0.00 0.01 0.04 0.10 0.21 0.37 0.57 0.82 1.11 1.14 0.96 0.81 0.79 0.92 0.94 0.76 0.59 0.57 0.67 0.70 0.60 0.51 0.47 0.43 0.39 0.38 0.37 0.37 0.37 0.34 0.31 0.28 0.25 0.27 0.31 0.35 0.37"}, "peaks_in_eV_(and_Mb)": {"r²SCAN, whole hole": "534.3 (1.17), 536.8 (0.96), 539.3 (0.70)", "r²SCAN, half a hole": "534.7 (1.10), 536.7 (1.12), 539.2 (0.90)", "LAK, whole hole": "534.2 (1.15), 536.7 (0.90), 539.3 (0.68)"}, "edge_eV": {"r²SCAN, whole hole": 532.13, "r²SCAN, half a hole": 532.35, "LAK, whole hole": 532.07}, "mean_energy_eV": {"r²SCAN, whole hole": 538.4, "r²SCAN, half a hole": 538.77, "LAK, whole hole": 538.34}}, {"O": "atom 146", "neighbours_(and_how_many_O_each_metal_has)": "Ga at 1.86 Å (5 O), Ga at 1.88 Å (4 O), Zn at 2.13 Å (5 O)", "initial-state_shift_in_r²SCAN_eV": -0.74, "cross-section_in_Mb_at_every_0.5_eV_from_528_eV": {"r²SCAN, whole hole": "0.00 0.00 0.00 0.00 0.00 0.02 0.05 0.13 0.24 0.39 0.58 0.82 0.85 0.74 0.76 0.86 1.05 1.18 1.01 0.79 0.82 0.88 0.77 0.63 0.56 0.52 0.48 0.45 0.40 0.36 0.32 0.31 0.33 0.34 0.35 0.39 0.39 0.36 0.32 0.33 0.32"}, "peaks_in_eV_(and_Mb)": {"r²SCAN, whole hole": "533.8 (0.88), 536.5 (1.18), 538.4 (0.88), 545.8 (0.39)", "r²SCAN, half a hole": "536.6 (1.28), 538.3 (1.17), 545.5 (0.47)", "LAK, whole hole": "533.8 (0.84), 536.4 (1.14), 538.4 (0.86), 545.8 (0.38)"}, "edge_eV": {"r²SCAN, whole hole": 532.02, "r²SCAN, half a hole": 532.12, "LAK, whole hole": 532.02}, "mean_energy_eV": {"r²SCAN, whole hole": 538.54, "r²SCAN, half a hole": 538.97, "LAK, whole hole": 538.54}}, {"O": "atom 75", "neighbours_(and_how_many_O_each_metal_has)": "Ga at 1.86 Å (4 O), Zn at 2.01 Å (4 O), In at 2.11 Å (6 O)", "initial-state_shift_in_r²SCAN_eV": -0.24, "cross-section_in_Mb_at_every_0.5_eV_from_528_eV": {"r²SCAN, whole hole": "0.00 0.00 0.00 0.00 0.01 0.06 0.14 0.25 0.38 0.52 0.63 0.80 0.99 0.92 0.85 0.90 0.87 0.77 0.68 0.66 0.68 0.71 0.74 0.71 0.65 0.54 0.47 0.41 0.35 0.35 0.34 0.30 0.28 0.28 0.28 0.26 0.23 0.24 0.27 0.30 0.32"}, "peaks_in_eV_(and_Mb)": {"r²SCAN, whole hole": "534.1 (1.00), 535.6 (0.90), 538.9 (0.74)", "r²SCAN, half a hole": "535.8 (1.10), 539.0 (0.95)", "LAK, whole hole": "534.0 (0.97), 535.6 (0.91), 538.9 (0.71)"}, "edge_eV": {"r²SCAN, whole hole": 531.52, "r²SCAN, half a hole": 531.34, "LAK, whole hole": 531.56}, "mean_energy_eV": {"r²SCAN, whole hole": 538.09, "r²SCAN, half a hole": 538.37, "LAK, whole hole": 538.04}}, {"O": "atom 112", "neighbours_(and_how_many_O_each_metal_has)": "Ga at 1.83 Å (4 O), In at 2.24 Å (6 O), In at 2.24 Å (6 O)", "initial-state_shift_in_r²SCAN_eV": 0.13, "cross-section_in_Mb_at_every_0.5_eV_from_528_eV": {"r²SCAN, whole hole": "0.00 0.00 0.00 0.00 0.00 0.01 0.02 0.09 0.25 0.53 0.91 1.28 1.26 1.00 0.87 0.87 0.78 0.63 0.54 0.53 0.57 0.64 0.72 0.68 0.53 0.42 0.43 0.42 0.37 0.31 0.28 0.27 0.29 0.32 0.33 0.30 0.28 0.29 0.33 0.35 0.35"}, "peaks_in_eV_(and_Mb)": {"r²SCAN, whole hole": "533.7 (1.33), 539.1 (0.73), 544.8 (0.34)", "r²SCAN, half a hole": "534.0 (1.18), 535.3 (1.16), 538.9 (0.97), 544.4 (0.39)", "LAK, whole hole": "533.7 (1.35), 539.2 (0.68), 544.7 (0.33)"}, "edge_eV": {"r²SCAN, whole hole": 531.99, "r²SCAN, half a hole": 531.9, "LAK, whole hole": 531.96}, "mean_energy_eV": {"r²SCAN, whole hole": 538.11, "r²SCAN, half a hole": 538.33, "LAK, whole hole": 538.07}}, {"O": "atom 161", "neighbours_(and_how_many_O_each_metal_has)": "In at 2.09 Å (6 O), In at 2.14 Å (6 O), In at 2.15 Å (5 O), Zn at 2.15 Å (5 O)", "initial-state_shift_in_r²SCAN_eV": 0.16, "cross-section_in_Mb_at_every_0.5_eV_from_528_eV": {"r²SCAN, whole hole": "0.00 0.00 0.00 0.00 0.00 0.01 0.04 0.11 0.32 0.69 1.04 1.22 1.13 0.76 0.51 0.46 0.44 0.46 0.55 0.71 0.81 0.79 0.82 0.85 0.77 0.67 0.61 0.58 0.52 0.45 0.40 0.34 0.28 0.24 0.22 0.23 0.21 0.21 0.24 0.26 0.29"}, "peaks_in_eV_(and_Mb)": {"r²SCAN, whole hole": "533.6 (1.23), 539.4 (0.85)", "r²SCAN, half a hole": "533.7 (1.36), 539.4 (1.05)", "LAK, whole hole": "533.5 (1.17), 539.4 (0.81)"}, "edge_eV": {"r²SCAN, whole hole": 531.87, "r²SCAN, half a hole": 531.69, "LAK, whole hole": 531.81}, "mean_energy_eV": {"r²SCAN, whole hole": 538.22, "r²SCAN, half a hole": 538.44, "LAK, whole hole": 538.22}}, {"O": "atom 130", "neighbours_(and_how_many_O_each_metal_has)": "Ga at 1.87 Å (4 O), Ga at 1.87 Å (5 O), Ga at 1.90 Å (5 O)", "initial-state_shift_in_r²SCAN_eV": 0.6, "cross-section_in_Mb_at_every_0.5_eV_from_528_eV": {"r²SCAN, whole hole": "0.00 0.00 0.00 0.00 0.00 0.00 0.00 0.01 0.02 0.06 0.14 0.30 0.48 0.65 1.01 1.41 1.35 1.11 1.11 1.23 1.28 1.12 0.94 0.79 0.66 0.52 0.42 0.35 0.29 0.29 0.30 0.30 0.27 0.23 0.22 0.21 0.23 0.25 0.28 0.30 0.31"}, "peaks_in_eV_(and_Mb)": {"r²SCAN, whole hole": "535.6 (1.45), 537.8 (1.29)", "r²SCAN, half a hole": "538.4 (1.70)", "LAK, whole hole": "535.6 (1.44), 537.7 (1.20)"}, "edge_eV": {"r²SCAN, whole hole": 533.35, "r²SCAN, half a hole": 533.44, "LAK, whole hole": 533.32}, "mean_energy_eV": {"r²SCAN, whole hole": 538.62, "r²SCAN, half a hole": 539.18, "LAK, whole hole": 538.58}}, {"O": "atom 99", "neighbours_(and_how_many_O_each_metal_has)": "Zn at 1.89 Å (4 O), In at 2.05 Å (5 O), In at 2.07 Å (6 O)", "initial-state_shift_in_r²SCAN_eV": -0.71, "cross-section_in_Mb_at_every_0.5_eV_from_528_eV": {"r²SCAN, whole hole": "0.00 0.00 0.00 0.00 0.02 0.07 0.20 0.42 0.56 0.58 0.54 0.54 0.61 0.72 0.75 0.70 0.71 0.78 0.84 0.76 0.74 0.76 0.61 0.45 0.40 0.45 0.48 0.48 0.53 0.57 0.51 0.43 0.39 0.35 0.33 0.31 0.30 0.31 0.35 0.38 0.38"}, "peaks_in_eV_(and_Mb)": {"r²SCAN, whole hole": "532.4 (0.58), 534.9 (0.76), 536.9 (0.84), 538.3 (0.76), 542.4 (0.57)", "r²SCAN, half a hole": "532.3 (0.58), 536.7 (0.95), 538.3 (0.95), 542.1 (0.70)", "LAK, whole hole": "532.2 (0.56), 534.7 (0.77), 536.8 (0.80), 538.3 (0.73), 542.4 (0.57)"}, "edge_eV": {"r²SCAN, whole hole": 531.13, "r²SCAN, half a hole": 530.94, "LAK, whole hole": 531.04}, "mean_energy_eV": {"r²SCAN, whole hole": 538.57, "r²SCAN, half a hole": 538.77, "LAK, whole hole": 538.52}}, {"O": "atom 137", "neighbours_(and_how_many_O_each_metal_has)": "In at 2.07 Å (5 O), In at 2.09 Å (6 O), In at 2.12 Å (6 O)", "initial-state_shift_in_r²SCAN_eV": -0.63, "cross-section_in_Mb_at_every_0.5_eV_from_528_eV": {"r²SCAN, whole hole": "0.00 0.00 0.00 0.01 0.03 0.08 0.17 0.39 0.64 0.80 0.91 0.88 0.67 0.52 0.51 0.54 0.60 0.70 0.75 0.69 0.63 0.65 0.68 0.69 0.68 0.63 0.53 0.47 0.45 0.42 0.41 0.38 0.32 0.27 0.26 0.29 0.33 0.35 0.34 0.30 0.26"}, "peaks_in_eV_(and_Mb)": {"r²SCAN, whole hole": "533.2 (0.93), 536.9 (0.75), 539.3 (0.69), 546.6 (0.35)", "r²SCAN, half a hole": "533.2 (1.05), 539.8 (0.92), 546.1 (0.41)", "LAK, whole hole": "533.2 (0.90), 536.8 (0.72), 539.4 (0.66), 546.6 (0.35)"}, "edge_eV": {"r²SCAN, whole hole": 531.22, "r²SCAN, half a hole": 530.97, "LAK, whole hole": 531.2}, "mean_energy_eV": {"r²SCAN, whole hole": 538.25, "r²SCAN, half a hole": 538.39, "LAK, whole hole": 538.24}}], "mean_spectrum_of_those_atoms": {"cross-section_in_Mb_at_every_0.5_eV_from_528_eV": {"r²SCAN, whole hole": "0.00 0.00 0.00 0.00 0.01 0.03 0.08 0.19 0.33 0.49 0.67 0.83 0.89 0.80 0.78 0.82 0.82 0.82 0.80 0.77 0.77 0.76 0.74 0.69 0.61 0.53 0.49 0.45 0.41 0.39 0.37 0.34 0.32 0.30 0.29 0.28 0.28 0.29 0.30 0.32 0.33", "r²SCAN, half a hole": "0.00 0.00 0.00 0.01 0.02 0.06 0.12 0.22 0.33 0.45 0.61 0.76 0.83 0.81 0.82 0.86 0.89 0.92 0.91 0.90 0.95 1.01 0.99 0.90 0.80 0.73 0.67 0.60 0.55 0.51 0.47 0.42 0.38 0.36 0.35 0.33 0.33 0.34 0.35 0.35 0.35", "LAK, whole hole": "0.00 0.00 0.00 0.00 0.01 0.03 0.09 0.20 0.34 0.49 0.67 0.83 0.88 0.80 0.77 0.81 0.81 0.80 0.77 0.72 0.72 0.72 0.71 0.66 0.59 0.52 0.47 0.44 0.41 0.39 0.36 0.33 0.31 0.29 0.28 0.28 0.27 0.28 0.30 0.32 0.32"}, "peaks_in_eV_(and_Mb)": {"r²SCAN, whole hole": "533.9 (0.89), 535.7 (0.83)", "r²SCAN, half a hole": "538.7 (1.01)", "LAK, whole hole": "533.9 (0.88), 535.7 (0.82)"}, "edge_eV": {"r²SCAN, whole hole": 531.74, "r²SCAN, half a hole": 531.66, "LAK, whole hole": 531.7}, "mean_energy_eV": {"r²SCAN, whole hole": 538.35, "r²SCAN, half a hole": 538.65, "LAK, whole hole": 538.32}}, "run_times": ["r²SCAN ground state, with core levels and field gradients, in VASP (168 atoms): 610 s on 16 vCPUs (Intel Xeon).", "r²SCAN single point with a core hole, and its absorption at that density, in VASP, 8 runs (168 atoms): 1,643 to 2,982 s each on 16 vCPUs (AMD EPYC, Intel Xeon).", "r²SCAN single point with half a core hole, and its absorption at that density, in VASP, 8 runs (168 atoms): 1,658 to 3,013 s each on 16 vCPUs (AMD EPYC, Intel Xeon).", "LAK single point with a core hole, and its absorption at that density, in VASP, 8 runs (168 atoms): 1,530 to 3,815 s each on 16 vCPUs (AMD EPYC, Intel Xeon).", "LAK ground state, with core levels and field gradients, in VASP (168 atoms): 528 s on 16 vCPUs (Intel Xeon)."]}